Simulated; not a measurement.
{"formula": "CsMnPO3F3", "space_group": "C222_1", "property": "orbital make-up of the electronic states", "method": {"name": "r²SCAN+U (U = 1.7 eV on Mn), with Löwdin's projections of the states", "program": "our DFT code", "known_error": "In our tests on eleven compounds of Cr to Ni, VASP's U, which acts on other orbitals than our DFT code's, gave the d states 1 to 9 points more of the valence edge, in one made the lowest empty state another band's, and moved the d states' centre up by up to 0.4 eV and the anion's p down by up to 0.6 in the five where those were compared, while another choice of orbitals often changes a share by 10 to 60% of itself."}, "notes": ["Our DFT code projects the states on free atoms' orbitals, made orthogonal by Löwdin's method, and our own script averages over energy, so counts and shares are approximate.", "A shell's centre is the mean energy of the middle 80% of its filled states, over all its element's atoms, and its marks are the means around their 10% and 90% points. Its count includes its share of the bonds, so a formally empty shell has one too.", "What a shell has below the lowest energy that is counted, as in the 2s bands of N, O and F, is left out, so its count can be short.", "Energies are from the valence-band top, and states are counted down to −12 eV, or −17 for Cs 5p. A shell may have gaps between its marks, so its centre is a mean and needn't be a level. Weight in a distant band can pull a mark far out, and the centre too.", "The U lowers the filled states of the shell that it acts on and raises the empty ones, so these figures depend on its size.", "The shares of the highest filled and the lowest empty state are means over any states that are degenerate with them. Those within 0.3 eV can differ, since a flatter band nearby can outweigh that state.", "The rest of the states lies in shells that aren't named, such as most elements' outer s, or in no orbital, as between the atoms. Most metals' empty p shells aren't projected on, so their neighbours' counts and shares take in part of that weight.", "The empty d shell of Cs isn't projected on, so the other atoms' shares take in part of that weight.", "These states are calculated without spin–orbit coupling, which would split Cs 5p.", "The remaining notes are on the crystal's structure and ground state.", "A real form can lie above another if it is made at high pressure or temperature. DFT can also misrank two forms, as r²SCAN puts rutile above anatase, and hcp Co above bcc.", "In our tests on oxides, the gap in r²SCAN with a U missed measured ones by 0.5 eV on average, and was about as often too wide as too narrow.", "r²SCAN+U can choose the wrong magnetic order, or give one to a crystal that really has none."], "caution": "The crystal's structure or ground state is in some doubt; see the notes after the results.", "structure": {"cell": {"a": 9.795, "b": 11.626, "c": 10.031}, "sites": [["Cs", "4a", 0.2324, 0, 0], ["Cs", "4b", 0, 0.7227, 0.25], ["Mn", "8c", 0.1284, 0.3667, 0.1225], ["P", "8c", 0.1333, 0.2142, 0.3905], ["O", "8c", 0.0348, 0.3027, 0.4508], ["O", "8c", 0.1525, 0.2254, 0.2415], ["O", "8c", 0.2362, 0.2853, 0.9691], ["F", "4a", 0.6016, 0, 0], ["F", "4b", 0, 0.452, 0.25], ["F", "8c", 0.0618, 0.096, 0.4142], ["F", "8c", 0.2238, 0.0713, 0.7009]], "relaxed_in": "r²SCAN+U (U = 1.7 eV on Mn)", "starting_structure": "a measured one from the Crystallography Open Database"}, "values": {"filled_shells": {"Cs 5p": {"electrons_per_atom": 6.0, "centre_eV": -6.61, "lower_mark_eV": -7.0, "upper_mark_eV": -5.6}, "Mn 3d": {"electrons_per_atom": 4.8, "centre_eV": -3.63, "lower_mark_eV": -5.9, "upper_mark_eV": -0.9}, "P 3p": {"electrons_per_atom": 1.0, "centre_eV": -6.05, "lower_mark_eV": -7.7, "upper_mark_eV": -2.9}, "O 2p": {"electrons_per_atom": 5.1, "centre_eV": -3.58, "lower_mark_eV": -7.1, "upper_mark_eV": -1.5}, "F 2p": {"electrons_per_atom": 5.6, "centre_eV": -4.21, "lower_mark_eV": -7.1, "upper_mark_eV": -2.2}}, "shares_within_0.3_eV_of_the_valence_band_top_percent": {"Mn 3d": 49, "F 2p": 23, "O 2p": 22, "P 3p": 1, "the rest": 5}, "shares_within_0.3_eV_of_the_conduction_band_bottom_percent": {"Mn 3d": 61, "F 2p": 16, "O 2p": 15, "P 3p": 1, "the rest": 7}, "shares_of_the_highest_filled_state_percent": {"Mn 3d": 49, "F 2p": 24, "O 2p": 22, "P 3p": 1, "the rest": 5}, "shares_of_the_lowest_empty_state_percent": {"Mn 3d": 62, "F 2p": 16, "O 2p": 14, "P 3p": 1, "the rest": 8}}, "ground_state": {"method": "r²SCAN+U", "program": "our DFT code", "energy_above_hull_meV_per_atom": 7, "magnetic_order": "antiferromagnetic"}, "notes_on_the_results": {"notes": ["The highest energy at which Cs 5p holds most of the states is −6.35 eV, with no empty range between that and the next filled states.", "The remaining notes are on the crystal's structure and ground state.", "The crystal lies 7 meV per atom above another structure of this formula, a measured one (COD 7022086) in space group P2_1.", "The electrons with a U may settle in several states, and this is the lowest that a search found in this cell."]}, "run_times": {"this_property": ["Our DFT code, r²SCAN+U single point with density of states (36 atoms, 48 k-points, 384-point k-mesh for the density of states, spin-polarised): 12 min on 16 vCPUs (AMD EPYC)."]}}